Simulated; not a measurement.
{"formula": "K4Np3VTe8", "space_group": "R-3m", "property": "Mössbauer parameters", "of": {"nucleus": "237Np"}, "method": {"name": "r²SCAN+rVV10", "program": "dft", "known_error": "In our tests its isomer shifts missed 6 measured ones by 6 mm/s on average, of a range of 92."}, "notes": ["The parameters are for atoms at rest. They are calculated with harder PAW data than usual. Velocities are for the γ ray of 59.54 keV. The coupling is eQVzz, for the ground level's tabulated quadrupole moment Q of +3886 mb (Stone, IAEA, INDC(NDS)-0833, 2021).", "The isomer shift is against NpAl₂, from the density at the nucleus by a straight line that is fitted to the measured shifts of 6 sites. So few sites, of which only one is in a metal, make the known error itself unsure. The one of Np(VI) was missed by 16 mm/s when it was left out of the fit. We haven't compared this nucleus's calculated couplings with measured ones.", "Spin–orbit coupling is left out, which can move the gradients at and beside Np and Te. In our tests it moved some heavy elements' by next to nothing, and Bi's in Bi₂Se₃ by over half.", "The gradients are those of the magnetic state, whose order, uneven filling of the orbitals or slight distortion can give a site a gradient or an asymmetry that the structure's symmetry forbids.", "The remaining notes are on the crystal's structure and ground state.", "A partly filled 5f shell has several states in r²SCAN, and a calculation can end in one that is up to 0.1 eV per atom above the lowest, with another gap and another ranking of the magnetic orders. In our tests, r²SCAN's volumes for metals with moments on uranium, plutonium or americium ran from 6% too small to 15% too large.", "The ground state's moments on neptunium are the spins alone, without the orbital moments that spin–orbit coupling brings. The real moments on neptunium, and their order, may be quite different, and in many such metals they vanish.", "r²SCAN+rVV10 can give a metal moments that are too large, or that the real one lacks, and can choose the wrong order."], "caution": "The crystal's structure or ground state is in some doubt; see the notes after the results.", "values": {"sites": {"Np": {"isomer_shift_mm_per_s": 17, "quadrupole_coupling_mm_per_s": null}}}, "structure": {"cell": {"a": 8.921, "c": 24.303}, "sites": [["K", "3a", 0, 0, 0], ["K", "9e", 0.5, 0, 0], ["Np", "9d", 0.5, 0, 0.5], ["V", "3b", 0, 0, 0.5], ["Te", "6c", 0, 0, 0.2392], ["Te", "18h", 0.1586, 0.8414, 0.5688]], "relaxed_in": "r²SCAN+rVV10", "starting_structure": "a calculated one from the Alexandria database"}, "ground_state": {"method": "r²SCAN+rVV10", "program": "dft", "energy_above_hull_meV_per_atom": 29, "magnetic_order": "antiferromagnetic", "kind_of_order_is_decided_in_this_method": false}, "notes_on_the_results": {"notes": ["At Np the calculation gives a quadrupole coupling eQVzz of −16.43 mm/s, from Vzz = −8.40 at right angles to c and η = 0.70, with Vzz in 10²¹ V/m².", "No quadrupole coupling is given as a value, since the f shell may be partly filled, and this calculation can't be relied on for which of its orbitals are filled.", "No hyperfine field is given, since at Np it usually comes mostly from the 5f electrons' orbital moment, which needs spin–orbit coupling.", "The remaining notes are on the crystal's structure and ground state.", "The magnetic order is undecided, since the lowest states are too close to rank with confidence.", "The ground state's Fermi level lies about 0.5 eV below a gap of about 0.7 eV, with 2 holes between them for every 32 atoms. DFT can miss strong correlation in the 5f bands of neptunium, so the real states at the Fermi level may be quite different."]}, "run_times": {"this_property": ["r²SCAN+rVV10 single point with electric field gradients, 2 runs (32 atoms, spin-polarised, 800 eV cutoff): 35 min (108 k-points) and 53 min (50 k-points) on 32 vCPUs (Intel Xeon)."]}}